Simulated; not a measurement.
{"formula": "Rb3K2TlI6", "space_group": "C2/m", "property": "orbital make-up of the electronic states", "method": {"name": "r²SCAN+rVV10, with Löwdin's projections of the states", "program": "our DFT code", "known_error": "In our tests on 61 crystals, our DFT code and VASP agreed within 0.05 eV on a centre and 1 point on a share nine times in ten, but another choice of orbitals often changes a share by 10 to 60% of itself, and typically moves a centre by 0.1 eV, or by 0.3 for an early metal's d and 0.7 for a metal's p."}, "notes": ["Our DFT code projects the states on free atoms' orbitals, made orthogonal by Löwdin's method, and our own script averages over energy, so counts and shares are approximate.", "A shell's centre is the mean energy of the middle 80% of its filled states, over all its element's atoms, and its marks are the means around their 10% and 90% points. Its count includes its share of the bonds, so a formally empty shell has one too.", "Energies are from the valence-band top, and states are counted down to −17 eV. A shell may have gaps between its marks, so its centre is a mean and needn't be a level. Weight in a distant band can pull a mark far out, and the centre too.", "The shares of the highest filled and the lowest empty state are means over any states that are degenerate with them. Those within 0.3 eV can differ, since a flatter band nearby can outweigh that state.", "The rest of the states lies in shells that aren't named, such as most elements' outer s, or in no orbital, as between the atoms. Most metals' empty p shells aren't projected on, so their neighbours' counts and shares take in part of that weight.", "These states are calculated without spin–orbit coupling, which would split I 5p, Rb 4p and Tl 6p.", "The remaining notes are on the crystal's structure and ground state.", "Without spin–orbit coupling, the gap in r²SCAN+rVV10 of a halide of Tl or Pb is typically about 10% too narrow.", "With spin–orbit coupling a gap in r²SCAN+rVV10 is usually too narrow, so it needn't be nearer the real one than the gap without."], "structure": {"cell": {"a": 22.024, "b": 5.047, "c": 10.118, "beta": 103.27}, "sites": [["Rb", "2a", 0, 0, 0], ["Rb", "4i", 0.3341, 0, 0.6653], ["K", "4i", 0.3333, 0, 0.1659], ["Tl", "2c", 0, 0, 0.5], ["I", "4i", 0.1642, 0, 0.5913], ["I", "4i", 0.1692, 0, 0.0778], ["I", "4i", 0.4969, 0, 0.2563]], "relaxed_in": "r²SCAN+rVV10", "starting_structure": "a calculated one from the Alexandria database"}, "values": {"filled_shells": {"Rb 4p": {"electrons_per_atom": 6.0, "centre_eV": -9.82, "lower_mark_eV": -10.0, "upper_mark_eV": -9.7}, "K 3p": {"electrons_per_atom": 6.0, "centre_eV": -12.64, "lower_mark_eV": -12.7, "upper_mark_eV": -12.6}, "Tl 6s": {"electrons_per_atom": 2.0, "centre_eV": -3.56, "lower_mark_eV": -4.2, "upper_mark_eV": -0.1}, "Tl 6p": {"electrons_per_atom": 0.9, "centre_eV": null, "lower_mark_eV": null, "upper_mark_eV": -1.0}, "I 5p": {"electrons_per_atom": 5.7, "centre_eV": -0.94, "lower_mark_eV": -1.5, "upper_mark_eV": -0.5}}, "shares_within_0.3_eV_of_the_valence_band_top_percent": {"I 5p": 77, "Tl 6s": 21, "the rest": 3}, "shares_within_0.3_eV_of_the_conduction_band_bottom_percent": {"Tl 6p": 67, "I 5p": 6, "the rest": 27}, "shares_of_the_highest_filled_state_percent": {"I 5p": 77, "Tl 6s": 21, "the rest": 2}, "shares_of_the_lowest_empty_state_percent": {"Tl 6p": 64, "I 5p": 4, "the rest": 32}}, "ground_state": {"method": "r²SCAN+rVV10", "program": "our DFT code", "energy_above_hull_meV_per_atom": 6, "magnetic_order": "none"}, "notes_on_the_results": {"notes": ["Part of Tl 6p lies far down, among the s bands, which pull its lower mark down to −11.2 eV, and can pull its centre too, which comes out at −2.65 eV, so neither is given as a value.", "The highest energy at which Rb 4p holds most of the states is −9.65 eV, and the next band begins 5.40 eV above that. The highest energy at which K 3p holds most of the states is −12.60 eV, and the next band begins 1.25 eV above that."]}, "run_times": {"this_property": ["Our DFT code, r²SCAN+rVV10 single point with density of states (12 atoms, 75 k-points, 726-point k-mesh for the density of states): 43 s on 16 vCPUs (AMD EPYC)."]}}